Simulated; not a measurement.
{"material": "GaS on GeSe", "family": "stacked monolayers of unlike semiconductors", "design": {"first": "GeSe", "second": "GaS"}, "what": "The band offsets of one monolayer on another. The barrier for an electron is the second sheet's conduction edge less the first's, and for a hole the first's valence edge less the second's. Where a sheet's two faces are of different elements, the one named last faces the other sheet. A polar sheet's free structure may be given either way up. No sheet's stability was tested. Structures are Cartesian, in Å.", "method": "The programs are VASP 6.6.1 (our patched build r9) and our DFT code, both without spin polarisation. Each free sheet is relaxed in r²SCAN+rVV10 in VASP, within its structure type, after a rough relaxation in PBEsol. Its band edges against the vacuum are from HSE06 in VASP, plus a shift by spin–orbit coupling. Its r²SCAN edges, which are given for comparison, are also VASP's, without the coupling. For GeSe, the spin–orbit shift is from r²SCAN in VASP. For GaS, the spin–orbit shift is from r²SCAN in VASP. A slightly strained common cell gives the spacing, the binding and the dipole that joining makes, which is added to the offsets. The stack is relaxed in r²SCAN+rVV10 in VASP, with no dipole correction, and then in our DFT code, with a dipole correction, to forces of 0.03 eV/Å. Its binding and dipole are from single points in r²SCAN+rVV10 in our DFT code, with a dipole correction and without spin–orbit coupling. The common cell stands for a twisted or incommensurate stack, on which the spacing and binding depend. The sheets' mixing of states and screening of each other are left out, as are excitons, and an alloy is one ordered cell. The check against measurements used only VASP, with spin–orbit shifts from r²SCAN, so the steps in our DFT code are untested against measurement.", "check_against_measurements": {"summary": "No barrier for electrons was scored against a measurement in this family. Five between dichalcogenides of Mo, W or Pt were missed by 0.07 eV on average (Baranowski 2017, Li 2021, Catanzaro 2023, Zhao 2024, Zhang 2025). The one that was found for another sheet, from MoS₂ into BN, is converted from two measurements for holes that disagree (Xing 2020, Huberich 2026), and the calculation is 1.3 eV under their mean. The barrier for holes failed its check, mostly through doubtful measurements that it missed by up to 2.8 eV, as from WSe₂ into SnS₂ (Zribi 2019). It was 0.4 to 0.5 eV too small into BN from three dichalcogenides (Ulstrup 2019, Sushko 2020, Magorrian 2022), and 0.4 too large from MoSe₂ into PbI₂ (Xiao 2020). From WS₂ into GaS it is 0.97 eV, against 0.58 for stoichiometric GaS and 0.92 for a sulphur-poor film (Lu 2021). The least change below is a guess from those misses. No binding energy was checked.", "properties": {"barrier for electrons": {"bar": "unchecked", "least_change_taken_as_resolved": "0.6 eV"}}, "failed": {"barrier for holes": "an error in a change of 1.12 eV, against a bar of 0.35 and 1.07 for predicting no change, mostly through three doubtful measurements among nine"}}, "caution": "Some of these results are doubtful; see the notes after them.", "first": {"name": "GeSe", "formula": "GeSe", "structure_type": "puckered, like black phosphorus", "edges_against_the_facing_vacuum_eV": {"r2SCAN": {"valence": -4.908, "conduction": -3.314}, "HSE06": {"valence": -5.065, "conduction": -3.193}, "HSE06_with_spin_orbit_shift": {"valence": -5.048, "conduction": -3.229}}, "edges_in_this_cell's_zone": ["0.55 Å⁻¹ from Γ", "0.65 Å⁻¹ from Γ"], "gap_eV": 1.819, "least_direct_gap_eV": 2.076, "vacuum_rise_from_far_to_facing_side_eV": -0.0, "before_relaxing": {"symbols": ["Ge", "Se", "Ge", "Se"], "cell": [[3.96, 0.0, 0.0], [0.0, 4.368, 0.0], [0.0, 0.0, 16.544]], "positions": [[0.0, 0.17472, 9.544], [1.98, 2.00928, 9.544], [1.98, 2.35872, 7.0], [0.0, -0.17472, 7.0]]}, "relaxed": {"symbols": ["Ge", "Se", "Ge", "Se"], "cell": [[3.786147, 0.0, 0.0], [0.0, 4.580577, 0.0], [0.0, 0.0, 16.58345]], "positions": [[0.0, 0.279277, 9.58345], [1.893074, 2.011011, 9.462981], [1.893074, 2.569566, 7.0], [0.0, 4.3013, 7.120468]]}}, "second": {"name": "GaS", "formula": "GaS", "structure_type": "like GaSe, with pairs of bonded cations", "edges_against_the_facing_vacuum_eV": {"r2SCAN": {"valence": -6.477, "conduction": -3.628}, "HSE06": {"valence": -6.811, "conduction": -3.51}, "HSE06_with_spin_orbit_shift": {"valence": -6.807, "conduction": -3.509}}, "edges_in_this_cell's_zone": ["0.34 Å⁻¹ from Γ", "M"], "gap_eV": 3.297, "least_direct_gap_eV": 3.82, "vacuum_rise_from_far_to_facing_side_eV": 0.0, "before_relaxing": {"symbols": ["S", "Ga", "Ga", "S"], "cell": [[3.4958, 0.0, 0.0], [-1.7479, 3.027452, 0.0], [0.0, 0.0, 18.517846]], "positions": [[0.0, 2.018301, 7.0], [0.0, 0.0, 8.038923], [0.0, 0.0, 10.478923], [0.0, 2.018301, 11.517846]]}, "relaxed": {"symbols": ["S", "Ga", "Ga", "S"], "cell": [[3.574396, 0.0, 0.0], [-1.787198, 3.095518, 0.0], [0.0, 0.0, 18.595889]], "positions": [[-0.0, 2.063679, 7.0], [-0.0, 0.0, 8.078039], [-0.0, 0.0, 10.51785], [-0.0, 2.063679, 11.595889]]}}, "alignment": "type II, with electrons in GaS and holes in GeSe, 1.48 eV apart", "barriers_from_first_into_second_eV": {"electron": -0.343, "hole": 1.821}, "stack": {"principal_strains": [[0.0214, -0.0103], [0.0106, -0.0201]], "spacing_A": 3.322, "rigid_binding_meV_per_A2": 15.81, "rise_of_second_sheet_by_the_dipole_eV": -0.063, "before_relaxing": {"symbols": ["Ge", "Se", "Ge", "Se", "Ge", "Se", "Ge", "Se", "Ge", "Se", "Ge", "Se", "Ge", "Se", "Ge", "Se", "Ge", "Se", "Ge", "Se", "S", "Ga", "Ga", "S", "S", "Ga", "Ga", "S", "S", "Ga", "Ga", "S", "S", "Ga", "Ga", "S", "S", "Ga", "Ga", "S", "S", "Ga", "Ga", "S", "S", "Ga", "Ga", "S", "S", "Ga", "Ga", "S"], "cell": [[6.068176, 0.0, 0.0], [0.085804, 14.445538, 0.0], [0.0, 0.0, 24.941339]], "positions": [[3.930488, 11.380282, 9.58345], [4.078266, 8.843471, 9.462981], [4.520145, 8.491174, 7.0], [1.044179, 8.843471, 7.120468], [1.486057, 8.491174, 9.58345], [1.633835, 5.954364, 9.462981], [2.075714, 5.602066, 7.0], [4.667923, 5.954364, 7.120468], [5.109801, 5.602067, 9.58345], [5.257579, 3.065256, 9.462981], [5.699458, 2.712958, 7.0], [2.223492, 3.065256, 7.120468], [2.66537, 2.712959, 9.58345], [2.813148, 0.176148, 9.462981], [3.340831, 14.269389, 7.0], [5.847237, 0.176148, 7.120468], [0.306743, 14.26939, 9.58345], [0.454521, 11.732579, 9.462981], [0.8964, 11.380281, 7.0], [3.48861, 11.732579, 7.120468], [4.419804, 11.004153, 17.941339], [3.419167, 12.809846, 16.8633], [3.419167, 12.809846, 14.423489], [4.419804, 11.004153, 13.34545], [1.37499, 9.198461, 17.941339], [0.374353, 11.004153, 16.8633], [0.374353, 11.004153, 14.423489], [1.37499, 9.198461, 13.34545], [4.398353, 7.392769, 17.941339], [3.397716, 9.198461, 16.8633], [3.397716, 9.198461, 14.423489], [4.398353, 7.392769, 13.34545], [1.353539, 5.587076, 17.941339], [0.352902, 7.392769, 16.8633], [0.352902, 7.392769, 14.423489], [1.353539, 5.587076, 13.34545], [4.376902, 3.781384, 17.941339], [3.376264, 5.587077, 16.8633], [3.376264, 5.587077, 14.423489], [4.376902, 3.781384, 13.34545], [1.332088, 1.975692, 17.941339], [0.331451, 3.781384, 16.8633], [0.331451, 3.781384, 14.423489], [1.332088, 1.975692, 13.34545], [4.355451, 0.17, 17.941339], [3.354813, 1.975692, 16.8633], [3.354813, 1.975692, 14.423489], [4.355451, 0.17, 13.34545], [1.396441, 12.809845, 17.941339], [0.31, 0.17, 16.8633], [0.31, 0.17, 14.423489], [1.396441, 12.809845, 13.34545]]}, "relaxed": {"symbols": ["Ge", "Se", "Ge", "Se", "Ge", "Se", "Ge", "Se", "Ge", "Se", "Ge", "Se", "Ge", "Se", "Ge", "Se", "Ge", "Se", "Ge", "Se", "S", "Ga", "Ga", "S", "S", "Ga", "Ga", "S", "S", "Ga", "Ga", "S", "S", "Ga", "Ga", "S", "S", "Ga", "Ga", "S", "S", "Ga", "Ga", "S", "S", "Ga", "Ga", "S", "S", "Ga", "Ga", "S"], "cell": [[6.068176, 0.0, 0.0], [0.085804, 14.445538, 0.0], [0.0, 0.0, 24.657311]], "positions": [[3.729059, 11.43621, 9.683159], [3.817999, 8.879727, 9.564924], [4.308223, 8.532991, 7.102917], [0.787264, 8.884835, 7.163342], [1.261054, 8.526243, 9.613168], [1.453753, 5.976553, 9.461792], [1.950413, 5.617691, 7.021789], [4.478137, 5.98373, 7.24179], [4.995383, 5.613964, 9.688062], [5.140475, 3.062325, 9.528316], [5.605967, 2.73246, 7.078247], [2.088812, 3.068714, 7.21526], [2.575374, 2.770736, 9.678613], [2.647806, 0.205848, 9.589086], [3.202274, 14.320613, 7.125378], [5.675561, 0.182772, 7.255236], [0.17614, 14.300222, 9.716447], [0.233617, 11.73319, 9.573015], [0.697086, 11.443458, 7.102989], [3.257981, 11.764494, 7.222606], [4.52224, 10.989878, 17.598931], [3.535694, 12.793334, 16.509729], [3.534686, 12.797474, 14.071026], [4.525964, 10.978636, 13.005669], [1.474923, 9.182233, 17.604715], [0.497881, 10.992464, 16.517939], [0.504301, 10.996559, 14.080194], [1.48556, 9.178594, 13.013257], [4.497276, 7.372272, 17.619069], [3.521368, 9.179945, 16.528961], [3.52789, 9.175051, 14.093995], [4.500246, 7.373659, 12.994499], [1.448218, 5.562712, 17.6011], [0.467334, 7.378649, 16.527955], [0.465387, 7.377127, 14.092037], [1.448673, 5.567419, 13.014355], [4.472141, 3.757285, 17.598229], [3.494235, 5.57539, 16.526039], [3.495311, 5.58043, 14.090766], [4.463461, 3.768114, 13.005079], [1.428724, 1.951726, 17.600695], [0.446552, 3.758624, 16.516774], [0.44415, 3.758405, 14.079607], [1.419897, 1.950819, 12.984101], [4.452868, 0.149938, 17.592653], [3.467216, 1.95782, 16.511935], [3.461958, 1.954595, 14.073988], [4.453032, 0.150832, 12.987404], [1.498496, 12.792982, 17.602633], [0.428349, 0.150864, 16.513393], [0.424725, 0.149113, 14.075847], [1.497129, 12.793182, 12.979088]]}}, "notes_on_the_results": {"warnings": ["One barrier is too near zero for this method to settle the type of alignment."]}, "run_times": ["relaxation in r²SCAN+rVV10, in our DFT code (52 atoms): 101 s on 8 vCPUs (AMD EPYC).", "single point in r²SCAN+rVV10, in our DFT code, 3 runs (20 to 52 atoms): 17 to 33 s each on 8 vCPUs (AMD EPYC)."]}